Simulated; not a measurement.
{"formula": "MgSiN2", "space_group": "I-42d", "property": "orbital make-up of the electronic states", "method": {"name": "r²SCAN, with Löwdin's projections of the states", "program": "our DFT code", "known_error": "In our tests on 61 crystals, our DFT code and VASP agreed within 0.05 eV on a centre and 1 point on a share nine times in ten, but another choice of orbitals often changes a share by 10 to 60% of itself, and typically moves a centre by 0.1 eV, or by 0.3 for an early metal's d and 0.7 for a metal's p."}, "notes": ["Our DFT code projects the states on free atoms' orbitals, made orthogonal by Löwdin's method, and our own script averages over energy, so counts and shares are approximate.", "A shell's centre is the mean energy of the middle 80% of its filled states, over all its element's atoms, and its marks are the means around their 10% and 90% points. Its count includes its share of the bonds, so a formally empty shell has one too.", "What a shell has below the lowest energy that is counted, as in the 2s bands of N, O and F, is left out, so its count can be short.", "Energies are from the valence-band top, and states are counted down to −12 eV. A shell may have gaps between its marks, so its centre is a mean and needn't be a level. Weight in a distant band can pull a mark far out, and the centre too.", "The shares of the highest filled and the lowest empty state are means over any states that are degenerate with them. Those within 0.3 eV can differ, since a flatter band nearby can outweigh that state.", "The remaining notes are on the crystal's structure and ground state.", "The gap in r²SCAN is typically 20 to 30% too narrow, by our tests."], "caution": "Some of these results are doubtful; see the notes after them.", "values": {"filled_shells": {"Si 3p": {"electrons_per_atom": 1.2, "centre_eV": -4.04, "lower_mark_eV": -6.1, "upper_mark_eV": -1.7}, "N 2p": {"electrons_per_atom": 4.7, "centre_eV": -2.26, "lower_mark_eV": -5.6, "upper_mark_eV": -0.3}}, "shares_within_0.3_eV_of_the_valence_band_top_percent": {"N 2p": 95, "Si 3p": 1, "the rest": 4}, "shares_within_0.3_eV_of_the_conduction_band_bottom_percent": {"Si 3p": 37, "N 2p": 6, "the rest": 57}, "shares_of_the_highest_filled_state_percent": {"N 2p": 97, "the rest": 3}, "shares_of_the_lowest_empty_state_percent": {"Si 3p": 38, "N 2p": 5, "the rest": 57}}, "structure": {"cell": {"a": 4.592, "c": 8.012}, "sites": [["Mg", "4a", 0, 0, 0], ["Si", "4b", 0, 0, 0.5], ["N", "8d", 0.3126, 0.25, 0.125]], "relaxed_in": "r²SCAN", "starting_structure": "a calculated one from the Materials Project"}, "ground_state": {"method": "r²SCAN", "program": "our DFT code", "energy_above_hull_meV_per_atom": 33, "magnetic_order": "none"}, "notes_on_the_results": {"notes": ["The rest of the states lies in shells that aren't named, such as most elements' outer s, or in no orbital, as between the atoms. At the conduction-band bottom it is so large that the named shells are a poor description. Most metals' empty p shells aren't projected on, so their neighbours' counts and shares take in part of that weight.", "The remaining notes are on the crystal's structure and ground state.", "The crystal lies 33 meV per atom above another structure of this formula, one from the Materials Project in space group Pna2_1."]}, "run_times": {"this_property": ["Our DFT code, r²SCAN single point with density of states (8 atoms, 7×7×7 k-mesh, 14×14×14 k-mesh for the density of states): 10 s on 16 vCPUs (AMD EPYC)."]}}